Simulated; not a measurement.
{"property": "XPS core-level shifts at a defect", "host": "zinc-blende CdTe", "formula": "CdTe", "space_group": "F-43m", "defect": "Pb on a site of Cd", "symbol": "Pb_Cd(0)", "charge": 0, "series": ["Core-level shifts of the host's atoms around a guest on a site of Cd in zinc-blende CdTe"], "method": "Every value is calculated by DFT, and not measured, in the plane-wave PAW program VASP 6.6.1. The cell has 216 sites, on a lattice from r²SCAN in our DFT code, with one mean-value k-point, a cutoff of 320 eV and the PAW files Cd, Pb_d and Te_GW. The start is the lowest state of this charge in an earlier search of many sites, shapes and spins, in r²SCAN and HSE06. Its relaxation is in the meta-GGA r²SCAN, as a closed shell. That state's bonds, charges and core levels are used to choose at most three atoms, within 5.5 Å of the defect. On that structure, r²SCAN, the screened hybrid HSE06 and the GGA PBEsol give each one's binding energy as the difference of two total energies (ΔSCF), without and with a whole core hole. Its electron leaves the cell, the valence electrons relax, and the atoms and the other core electrons are held. The hole has no spin, and there is no spin–orbit coupling. Such an energy holds a constant of the PAW file, so only its shift is given, from a reference in the same supercell. Our own code aligns each cell with the perfect one by its far atoms' core levels, and takes out the potential of a charged defect's images, as Kumagai and Oba's point charges (Phys. Rev. B 89, 195205) in the crystal's calculated static permittivity. Bader charges are from critic2, with the smooth valence density summed in the whole density's basins, so they can differ from all-electron ones. The warm-ups start from neutral atoms' density, which in a charged cell draws a harmless warning from VASP's mixer (BRMIX).", "definitions": "A positive shift is to a higher binding energy. It's that between two peaks of one sample, with one Fermi level, in the limit of few defects. A defect that moves the Fermi level also moves all the peaks together, which isn't counted. A charged defect's own potential is counted, with no screening by free carriers or by a nearby defect of the other sign. The initial-state part is from the Kohn–Sham core level in the ground state, and the screening part is the rest, which is negative where the electrons screen the hole better than at the reference. The final state is the one that an SCF with a closed shell reached, and there are no satellites, widths or intensities. Few atoms lie beside a dilute defect, so a shift doesn't show that its peak could be seen. A small v is a vacancy.", "lab_check": "This method missed its lab check, whose mark was a mean miss of 25%. On 36 shifts of a host's atom with one or two known bonds changed, r²SCAN's mean miss was 0.63 eV, or 56% of the measured shifts' mean size (59% in HSE06 and 52% in PBEsol). Of the 34 that were measured at 0.3 eV or more, it gave 33 the right sign and 1 almost no shift, but it gave the smaller shift of Si–H in silicon the wrong sign. All are lines of O, C, Si, Ge or As, so no metal's line was checked, and none was measured at a lone defect in a bulk crystal. They are of the same bond at a surface, at an interface or in a film, where its strain, screening and charge differ. Our shift was too large in 13 of the 14 where our defect was charged (mostly O–H), and too small in 15 of the 22 where it was neutral. On 6 shifts between two forms of a guest, mostly in heavily doped or implanted samples, r²SCAN's mean miss was 2.55 eV (89%), with every sign right. Most of that miss is from two shifts in SiO₂ between forms of opposite charge, which it made about 2.5 times too large.", "known_error": "In our tests in r²SCAN, a cell about twice as large moved 35 shifts at 16 charged defects by a mean 0.02 eV (1.5% of their mean size) and at most 0.08, and 12 shifts at 6 neutral ones by a mean 0.04 eV (6%) and at most 0.15, at a deep defect in silicon. A cutoff of 600 eV with harder PAW files for the light elements moved 20 shifts by a mean 0.01 eV (0.7%). Like atoms' core levels in the perfect cells differ by up to 0.04 eV, and mostly by under 0.01, so a shift of under 0.1 eV means little. Searching 47 defects again, with three times the random moves, found a state that was over 0.1 eV lower at 5 of their 154 stable charges (3%), all in oxides.", "notes": ["Pb's own line isn't given, as this defect is the reference for Pb's other forms in this crystal."], "lines": [{"line": "Te 3d", "atom": "Te5", "which": "the Te whose bonds the defect changes most, or one of several such, which is on or near a site of its own, 3.1 Å from the nearest part of the defect", "neighbours_in_r²SCAN": "3 Cd at 2.83 Å and 1 Pb at 3.10 Å", "Bader_charge_in_r²SCAN_e": -0.63, "against": "the line of Te in the perfect crystal", "shift_eV": {"r²SCAN": -0.24, "HSE06": -0.25, "PBEsol": -0.22}, "agreement_between_methods": "The three methods agree on the sign. They span 0.03 eV, or 13% of their mean size.", "parts_in_r²SCAN_eV": {"initial_state": -0.15, "screening": -0.09}, "alignment_and_images_included_in_r²SCAN_eV": 0.03, "reference_sites_in_r²SCAN": [{"neighbours": "4 Cd at 2.84 Å", "Bader_charge_e": -0.6}]}, {"line": "Cd 3d", "atom": "Cd16", "which": "of the Cd at and around the defect, the one with the largest initial-state shift, which is on or near a site of its own, 4.7 Å from the nearest part of the defect", "neighbours_in_r²SCAN": "4 Te at 2.83 to 2.84 Å", "Bader_charge_in_r²SCAN_e": 0.59, "against": "the line of Cd in the perfect crystal", "shift_eV": {"r²SCAN": -0.01, "HSE06": 0.0, "PBEsol": 0.0}, "agreement_between_methods": "The three methods agree that it's within 0.1 eV of zero. They span 0.01 eV.", "parts_in_r²SCAN_eV": {"initial_state": 0.01, "screening": -0.02}, "alignment_and_images_included_in_r²SCAN_eV": 0.03, "reference_sites_in_r²SCAN": [{"neighbours": "4 Te at 2.84 Å", "Bader_charge_e": 0.6}]}], "structure_in_r²SCAN": {"shape": "One Pb lies on a 4-fold site of Cd, with 4 Te at 3.09 to 3.10 Å.", "largest_force_eV_per_Å": 0.01, "triplet_above_the_closed_shell_at_this_structure_and_k_point_eV": 1.42, "nearest_and_most_shifted_atoms": {"columns": "atom, x, y and z (Å from the defect's middle), Bader charge (e), and initial-state shift (eV; Cd 3d and Te 3d) from its own site in the perfect crystal, or for one of the defect's own atoms from its reference", "rows": ["Pb1 0.000 0.000 0.000 +0.73 –", "Te2 -1.783 1.787 -1.788 -0.63 -0.14", "Te3 1.781 -1.777 -1.804 -0.63 -0.15", "Te4 1.783 1.804 1.777 -0.63 -0.15", "Te5 -1.803 -1.781 1.780 -0.63 -0.15", "Cd6 -0.006 -3.323 3.322 +0.59 +0.01", "Cd7 3.326 0.010 3.321 +0.59 +0.01", "Cd8 3.326 -3.322 -0.010 +0.59 +0.00", "Cd9 -3.344 0.014 3.326 +0.59 +0.00", "Cd10 -0.010 3.346 3.325 +0.59 +0.00", "Cd11 -3.344 -3.328 -0.015 +0.59 +0.00", "Cd12 -0.011 -3.326 -3.347 +0.59 +0.00", "Cd13 3.330 3.346 -0.016 +0.59 +0.00", "Cd14 -3.337 3.340 -0.007 +0.59 +0.01", "Cd15 3.330 0.015 -3.347 +0.59 +0.00", "Cd16 -3.337 0.006 -3.341 +0.59 +0.01", "Te17 1.635 -4.910 1.631 -0.60 +0.03", "Te18 4.914 -1.632 1.631 -0.60 +0.03", "Te19 -1.648 1.651 4.910 -0.60 +0.03", "Te20 -1.648 -4.911 -1.653 -0.60 +0.03"]}, "primitive_cell_Å": ["3.2787 -3.2787 0.0000", "-3.2787 0.0000 -3.2787", "3.2787 3.2787 0.0000"], "supercell_matrix": [[-3, -6, -3], [-3, 0, 3], [-3, 0, -3]], "nearest_image_Å": 19.7}, "run_times": ["r²SCAN relaxation in VASP, with core levels and a triplet's single point (216 atoms): 3,530 s on 16 vCPUs (Intel Xeon).", "r²SCAN relaxation of the perfect cell in VASP, with core levels (216 atoms): 1,719 s on 16 vCPUs (AMD EPYC).", "r²SCAN single point in VASP, and its Bader charges in critic2, 2 runs (216 atoms): 1,169 to 2,111 s each on 16 vCPUs (AMD EPYC, Intel Xeon).", "r²SCAN single points without a core hole and with each, in VASP, from a semilocal warm-up, 3 runs (216 atoms): 1,744 to 4,147 s each on 16 vCPUs (Intel Xeon).", "HSE06 single point without a core hole, in VASP, from a semilocal warm-up, 2 runs (216 atoms): 5,432 to 9,443 s each on 16 vCPUs (AMD EPYC, Intel Xeon).", "HSE06 single point with a core hole, in VASP, from a semilocal warm-up, 4 runs (216 atoms): 4,576 to 8,454 s each on 16 vCPUs (AMD EPYC, Intel Xeon).", "PBEsol single points without a core hole and with each, in VASP, from a semilocal warm-up, 3 runs (216 atoms): 1,318 to 2,132 s each on 16 vCPUs (AMD EPYC, Intel Xeon).", "PBEsol single point without a core hole, in VASP, from a semilocal warm-up (216 atoms): 646 s on 16 vCPUs (Intel Xeon)."]}